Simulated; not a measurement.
{"formula": "TlSmMo2O8", "space_group": "P4/nnc", "property": "relaxed structure and formation energy", "method": {"name": "r²SCAN", "program": "our DFT code", "known_error": "On compounds of trivalent lanthanides with 4f in the core in our tests, it missed measured volumes by 1.5% and five formation enthalpies by 0.1 eV per atom on average. Its competing phases and elements may have used any of our builds. Put on one zero, their energies agreed within 0.13 meV per atom in nine of ten, but about one magnetic run in fifty ended in another state."}, "notes": ["A learned potential took the relaxation's first steps, and DFT finished it. No distortion of lower symmetry was looked for, except any that an order of spins or orbitals brings, so the crystal may be unstable against one.", "The values with spin–orbit coupling rest on a further run, with no atom moved. All the others leave it out. In our tests on six compounds, our DFT code and VASP differed by 0.01 eV per atom on average in the coupling's effect on the formation energy.", "The hull is built from a list of measured and predicted phases of these elements, in the same method. Most of those were relaxed by a learned potential and then loosely by DFT, which in a few left the potential's cell as it was.", "Through its 8 O, Tl shares edges with 4 Sm, and corners with 8 Mo. Through its 8 O, Sm shares edges with 4 Tl, and corners with 8 Mo. Through its 4 O, Mo shares corners with 4 Tl and 4 Sm.", "Sm is calculated as trivalent, with its 4f electrons held in the core, so their moment and levels are left out. Its PAW file is pslibrary's, regenerated with an added f projector that was set by agreement with VASP.", "Holding 4f in the core leaves false steps in formation energy from one lanthanide to the next. In our tests against measurement, and relative to La₂O₃, the sesquioxides in plain r²SCAN are bound too weakly by 0.4 eV for each Pr, 0.25 for Nd and 0.1 for Sm, and too strongly by up to 0.1 for Tb to Er and 0.2 for Tm. Gd's and Lu's, with 4f in the valence, are 0.15 and 0.2 too weak on that scale. The steps are smaller in alloys. The energy above the hull mostly cancels these steps. A frozen 4f shell overstates the lanthanides' contraction. In our r²SCAN tests against measured cells, insulators' volumes were typically 2% too large with Pr or Nd and 1 to 2% too small with Dy to Tm, against 0.5% too large with Y, La or Lu. Sm's empty 4f level may really lie below the conduction band, and narrow the gap.", "The gap in r²SCAN is usually too narrow, unless a real 4f level lies inside it.", "Its values with spin–orbit coupling are our DFT code's without it, plus the changes that VASP finds in r²SCAN, since our DFT code can't add it with our PAW files that hold 4f electrons in the core."], "structure": {"origin_choice": 2, "cell": {"a": 6.256, "c": 9.491}, "sites": [["Tl", "2a", 0.25, 0.25, 0.25], ["Sm", "2b", 0.25, 0.25, 0.75], ["Mo", "4d", 0.25, 0.75, 0], ["O", "16k", 0.0541, 0.636, 0.1116]], "relaxed_in": "r²SCAN", "before_relaxation": {"source": "a calculated one from the Materials Project", "space_group": "P4/nnc", "origin_choice": 2, "cell": {"a": 6.372, "c": 9.637}, "sites": [["Tl", "2a", 0.25, 0.25, 0.25], ["Sm", "2b", 0.25, 0.25, 0.75], ["Mo", "4d", 0.25, 0.75, 0], ["O", "16k", 0.0517, 0.6402, 0.1115]]}}, "values": {"formation_energy_eV_per_atom": -2.44, "energy_above_hull_meV_per_atom": 0, "band_gap_eV": 3.76, "gap_is_direct": false, "least_direct_gap_eV": 3.78, "density_g_per_cm3": 6.03, "volume_Å3_per_atom": 15.48, "magnetic_order_without_4f_moments": "none", "formation_energy_with_spin_orbit_eV_per_atom": -2.423, "band_gap_with_spin_orbit_eV": 3.71, "least_direct_gap_with_spin_orbit_eV": 3.73, "dimensions_of_bonding": 3, "is_polar": false, "nearest_neighbours_Å": {"Mo–O": 1.77, "Sm–O": 2.42, "Tl–O": 3.01}, "neighbours": {"Tl": "8 O at 3.01 Å", "Sm": "8 O at 2.42 Å [SmO₈ square antiprism]", "Mo": "4 O at 1.77 Å [MoO₄ tetrahedron]", "O": "1 Mo at 1.77 Å, 1 Sm at 2.42 Å and 1 Tl at 3.01 Å"}, "shortest_distances_of_other_pairs_Å": {"Tl–Mo": 3.93, "Sm–Mo": 3.93}, "lowest_mixture_of_other_formulas": [{"formula": "Sm2Mo3O12", "space_group": "C2/c", "share_of_atoms": 0.708, "formation_energy_eV_per_atom": -2.724, "structure_is_from": "the Materials Project"}, {"formula": "Tl2MoO4", "space_group": "C2", "share_of_atoms": 0.292, "formation_energy_eV_per_atom": -1.676, "structure_is_from": "the Materials Project"}], "energy_above_that_mixture_meV_per_atom": -21}, "notes_on_the_results": {"notes": ["The formation energy is relative to hcp Tl, rhombohedral Sm, bcc Mo and O₂ molecules.", "Another structure of this formula, one from the Materials Project in space group Pbcn, lies 3 meV per atom below the crystal, which counts as a tie, and its volume is about 6% larger.", "The relaxed crystal is itself among the listed phases, one from the Materials Project, and the Materials Project or the COD lists a sample in its space group.", "No moments survive from a start with parallel spins.", "The band gap is indirect, from A to a point near k = (0.5, 0.5, 0.25). At their nearest, the two edges' k-points lie 0.17 Å⁻¹ apart. The least direct gap lies at a point near k = (0.5, 0.5, 0.28). Here k is in the reciprocal axes of the conventional cell.", "In VASP's r²SCAN, the gap with spin–orbit coupling is 3.71 eV, against 3.76 eV without it."]}, "run_times": {"relaxation_and_ground_state": ["The learned potential PET-OMat, first guess at the structure, which DFT may not use (24 atoms): 14 s on 4 vCPUs (AMD EPYC).", "Our DFT code, r²SCAN single point (24 atoms, 36 k-points, spin-polarised): 25 s on 4 vCPUs (AMD EPYC).", "Our DFT code, r²SCAN relaxation, 2 runs (24 atoms): 9 s (100 k-points, 2 steps) and 17 s (36 k-points, 7 steps) on 16 vCPUs (AMD EPYC).", "Our DFT code, r²SCAN single point with band energies (24 atoms, 36 k-points, bands at 43 k-points): 13 s on 16 vCPUs (AMD EPYC).", "Our DFT code, r²SCAN single point with band energies (24 atoms, 36 k-points, bands at 15 k-points): 27 s on 4 vCPUs (AMD EPYC)."]}}